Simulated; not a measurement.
{"formula": "LaYTe6", "space_group": "Amm2", "property": "orbital make-up of the electronic states", "method": {"name": "r²SCAN+rVV10, with Löwdin's projections of the states", "program": "our DFT code", "known_error": "In our tests on 61 crystals, our DFT code and VASP agreed within 0.05 eV on a centre and 1 point on a share nine times in ten, but another choice of orbitals often changes a share by 10 to 60% of itself, and typically moves a centre by 0.1 eV, or by 0.3 for an early metal's d and 0.7 for a metal's p."}, "notes": ["Our DFT code projects the states on free atoms' orbitals, made orthogonal by Löwdin's method, and our own script averages over energy, so counts and shares are approximate.", "A shell's centre is the mean energy of the middle 80% of its filled states, over all its element's atoms, and its marks are the means around their 10% and 90% points. Its count includes its share of the bonds, so a formally empty shell has one too.", "Energies are from the Fermi level, and states are counted down to −12 eV, or −17 for La 5d, Y 4d, Te 5s and Te 5p. A shell may have gaps between its marks, so its centre is a mean and needn't be a level. Weight in a distant band can pull a mark far out, and the centre too.", "Densities of states are of both spins, and are converged to about 5%, except beside narrow peaks and in dips. Those at the Fermi level are averaged over about 0.1 eV, so beside a steep edge they take in its tail.", "The rest of the states lies in shells that aren't named, such as most elements' outer s, or in no orbital, as between the atoms. Most metals' empty p shells aren't projected on, so their neighbours' counts and shares take in part of that weight.", "The d shells of La and Y are wide enough to take in part of the neighbours' states, so their weight in the filled states and at the Fermi level can be too high.", "The f shell of La is empty in the free atom, so its count is mixed in from other states, and its weight in the filled states and at the Fermi level depends much on the projection.", "These states are calculated without spin–orbit coupling, which would split Te 5p."], "values": {"filled_shells": {"La 5d": {"electrons_per_atom": 2.1, "centre_eV": null, "lower_mark_eV": null, "upper_mark_eV": -1.0}, "La 4f": {"electrons_per_atom": 0.2, "centre_eV": -1.51, "lower_mark_eV": -4.7, "upper_mark_eV": -0.4}, "Y 4d": {"electrons_per_atom": 2.0, "centre_eV": null, "lower_mark_eV": null, "upper_mark_eV": -0.9}, "Te 5s": {"electrons_per_atom": 1.8, "centre_eV": -11.01, "lower_mark_eV": -12.8, "upper_mark_eV": -7.5}, "Te 5p": {"electrons_per_atom": 4.2, "centre_eV": -2.63, "lower_mark_eV": -5.4, "upper_mark_eV": -0.8}}, "states_at_the_fermi_level_per_eV_per_atom": 0.2, "mean_states_per_eV_per_atom_in_ranges_from_the_fermi_level": {"−1.5 to 0 eV": 0.69, "−0.3 to 0 eV": 0.26, "0 to 0.3 eV": 0.19, "0 to 1.5 eV": 0.2}, "shares_at_the_fermi_level_percent": {"Te 5p": 85, "Te 5s": 6, "Y 4d": 2, "La 5d": 2, "La 4f": 2, "the rest": 3}, "states_at_the_fermi_level_per_eV_per_atom_of_its_element": {"La 5d": 0.029, "La 4f": 0.027, "Y 4d": 0.036, "Te 5s": 0.016, "Te 5p": 0.23}}, "structure": {"cell": {"a": 4.396, "b": 4.331, "c": 26.181}, "sites": [["La", "2a", 0, 0, 0], ["Y", "2b", 0.5, 0, 0.3389], ["Te", "2a", 0, 0, 0.2431], ["Te", "2a", 0, 0, 0.6002], ["Te", "2a", 0, 0, 0.8724], ["Te", "2b", 0.5, 0, 0.0999], ["Te", "2b", 0.5, 0, 0.4617], ["Te", "2b", 0.5, 0, 0.7432]], "relaxed_in": "r²SCAN+rVV10", "starting_structure": "a calculated one from the Alexandria database"}, "ground_state": {"method": "r²SCAN+rVV10", "program": "our DFT code", "energy_above_hull_meV_per_atom": 7, "magnetic_order": "none"}, "notes_on_the_results": {"notes": ["Part of La 5d lies far down, among the s bands, which pull its lower mark down to −9.7 eV, and can pull its centre too, which comes out at −2.87 eV, so neither is given as a value.", "Part of Y 4d lies far down, among the s bands, which pull its lower mark down to −9.4 eV, and can pull its centre too, which comes out at −2.77 eV, so neither is given as a value.", "Within 1.5 eV of the Fermi level the density of states, per eV and atom and averaged over about 0.1 eV, is highest (1.22) at −1.40 eV. Within 1.5 eV of the Fermi level it is lowest (0.18) at +0.60 eV."]}, "run_times": {"this_property": ["Our DFT code, r²SCAN+rVV10 single point with density of states (8 atoms, 8×8×8 k-mesh, 15×15×15 k-mesh for the density of states): 1.8 min on 16 vCPUs (AMD EPYC)."]}}